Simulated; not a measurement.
{"formula": "Sc3TiO6", "space_group": "P-1", "property": "electronic permittivity and Born charges", "method": {"name": "HSE06 perturbation theory, with the ions held, on the structure from r²SCAN+U (U = 1.4 eV on Ti), in its magnetic order", "program": "dft", "known_error": "In our tests of HSE06 on 15 magnetic insulators, beside four in which it gave no value or didn't finish, the electronic permittivity was typically 6% from the measured one, and no crystal's mean error was much over 10%, except in two compounds of Eu, whose values were 20 and 51% too high."}, "notes": ["The indices and the reflectance, at normal incidence, hold well below the gap and above the vibrations, and the polarisability is by Clausius and Mossotti's relation. A single permittivity is a mean over directions, and the single index and the reflectance follow from the mean electronic permittivity. The principal indices are listed lowest first, and the birefringence is their spread.", "Tensors have x along a and y in the plane of a and b, and a Born tensor is that of the atom at its site's listed position, with a row for each direction of the field. An element's sites are numbered in the structure's order.", "The structure's stability wasn't tested in HSE06.", "The remaining notes are on the crystal's structure and ground state.", "The crystal's structure is within 0.1 Å of space group R-3.", "r²SCAN+U can choose the wrong magnetic order, or give one to a crystal that really has none.", "A U can give moments to a compound with one d electron that really has none, as it does the metal SrVO₃, and VO₂, whose ions really pair.", "With a U, an order of the d orbitals can distort a crystal far more than it really does."], "caution": "Some of these results are doubtful; see the notes after them.", "structure": {"cell": {"a": 6.137, "b": 6.177, "c": 6.183, "alpha": 92.14, "beta": 92.21, "gamma": 91.6}, "sites": [["Sc", "2i", 0.0604, 0.5714, 0.7547], ["Sc", "2i", 0.2471, 0.9408, 0.4324], ["Sc", "2i", 0.4313, 0.2492, 0.9384], ["Ti", "1a", 0, 0, 0], ["Ti", "1h", 0.5, 0.5, 0.5], ["O", "2i", 0.0347, 0.9005, 0.684], ["O", "2i", 0.0985, 0.3133, 0.9634], ["O", "2i", 0.1914, 0.5869, 0.4256], ["O", "2i", 0.3105, 0.9667, 0.0961], ["O", "2i", 0.4081, 0.5748, 0.8143], ["O", "2i", 0.4253, 0.1859, 0.5923]], "relaxed_in": "r²SCAN+U (U = 1.4 eV on Ti)", "starting_structure": "a calculated one from the Alexandria database"}, "values": {"electronic_permittivity": 4.15, "refractive_index": 2.04, "principal_refractive_indices": [2.028, 2.036, 2.046], "birefringence": 0.018, "reflectance_below_the_gap": 0.117, "electronic_polarisability_Å3_per_formula_unit": 14.3, "electronic_permittivity_tensor": [[4.16, -0.02, 0], [-0.02, 4.17, 0.01], [0, 0.01, 4.12]], "born_charges_e": [{"site": "Sc1", "mean": 3.78, "tensor": [[3.64, -0.01, -0.06], [0.03, 3.89, -0.17], [0.15, -0.12, 3.81]]}, {"site": "Sc2", "mean": 3.68, "tensor": [[3.84, 0.1, -0.15], [-0.01, 3.54, 0.02], [-0.21, 0.08, 3.67]]}, {"site": "Sc3", "mean": 3.69, "tensor": [[3.7, -0.22, 0.09], [-0.17, 3.75, 0.15], [0.04, -0.01, 3.62]]}, {"site": "Ti1", "mean": 3.4, "tensor": [[3.88, 0.33, 0.51], [0.43, 3.08, 0.12], [0.61, 0.15, 3.23]]}, {"site": "Ti2", "mean": 3.57, "tensor": [[4.02, -0.68, -0.21], [-0.47, 3.36, -0.56], [-0.42, -0.42, 3.33]]}, {"site": "O1", "mean": -2.43, "tensor": [[-2.24, 0.31, 0.39], [0.29, -2.21, 0.05], [0.37, 0.19, -2.85]]}, {"site": "O2", "mean": -2.43, "tensor": [[-2.37, 0.13, 0.31], [0.03, -2.92, 0.48], [0.24, 0.34, -2.01]]}, {"site": "O3", "mean": -2.48, "tensor": [[-3.01, -0.16, -0.31], [-0.21, -2.22, -0.08], [-0.39, -0.17, -2.23]]}, {"site": "O4", "mean": -2.45, "tensor": [[-3.0, 0.36, 0.03], [0.39, -2.11, 0.39], [-0.01, 0.38, -2.25]]}, {"site": "O5", "mean": -2.42, "tensor": [[-2.28, -0.01, -0.32], [-0.09, -2.13, -0.31], [-0.26, -0.27, -2.85]]}, {"site": "O6", "mean": -2.41, "tensor": [[-2.23, -0.32, -0.15], [-0.24, -2.81, -0.29], [-0.03, -0.29, -2.19]]}]}, "ground_state": {"method": "r²SCAN+U", "program": "dft", "energy_above_hull_meV_per_atom": 4, "magnetic_order": "ferromagnetic", "kind_of_order_is_decided_in_this_method": false}, "notes_on_the_results": {"notes": ["Where the gap without exact exchange is narrow or closed, as it is here, HSE06's electronic permittivity can be far off.", "The remaining notes are on the crystal's structure and ground state.", "The crystal's relaxation began in space group R-3 with 20 atoms in the primitive cell, and didn't keep that symmetry.", "The magnetic order is undecided, since the lowest states are too close to rank with confidence.", "The gap depends on the order: in r²SCAN+U and on the same k-points, another state, with opposed spins and no net moment, has a gap that is 0.16 eV wider."]}, "run_times": {"this_property": ["HSE06 single point (20 atoms, 36 k-points, spin-polarised): 8.2 min on 16 vCPUs (Intel Xeon).", "HSE06 DFPT permittivity and Born charges with their ground state (20 atoms, 36 k-points, spin-polarised): 44 min on 16 vCPUs (Intel Xeon).", "Together these used 14 vCPU-hours."]}}